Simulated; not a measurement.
{"formula": "K3P11", "space_group": "Pbcn", "property": "band gap", "method": {"name": "HSE06, without phonons or spin–orbit coupling, but for the values that name the coupling", "program": "dft", "known_error": "In our tests on 150 semiconductors to which it gave 1 to 4 eV, HSE06 missed the measured gap by 0.3 eV on average, and was up to about 1 eV too narrow in ionic ones."}, "notes": ["HSE06's band edges were sought on its k-mesh, at points where the ground state's bands lie at or near their edges, and where its own levels pointed to a narrower gap. So a place that symmetry doesn't fix is usually taken from those bands, and is only rough.", "Coordinates of k are in the reciprocal axes of the conventional cell."], "structure": {"cell": {"a": 10.408, "b": 13.93, "c": 10.249}, "sites": [["K", "4c", 0, 0.2047, 0.25], ["K", "8d", 0.2298, 0.4877, 0.0791], ["P", "4c", 0, 0.9705, 0.25], ["P", "8d", 0.0174, 0.3491, 0.5004], ["P", "8d", 0.0802, 0.1326, 0.8865], ["P", "8d", 0.0822, 0.3783, 0.8187], ["P", "8d", 0.0965, 0.2132, 0.5627], ["P", "8d", 0.1825, 0.2409, 0.7606]], "relaxed_in": "r²SCAN+rVV10", "starting_structure": "a calculated one from the Materials Project"}, "values": {"band_gap_eV": 2.59, "gap_type": "indirect", "valence_top_at": "near k = (0, 0, 0.39)", "conduction_bottom_at": "Γ", "least_direct_gap_eV": 2.64, "least_direct_gap_at": "Γ", "band_gap_with_spin_orbit_eV": 2.59}, "ground_state": {"method": "r²SCAN+rVV10", "program": "dft", "energy_above_hull_meV_per_atom": 0, "band_gap_eV": 1.99, "magnetic_order": "none"}, "notes_on_the_results": {"notes": ["At their nearest, the two edges' k-points lie 0.24 Å⁻¹ apart.", "Spin–orbit coupling doesn't change the gap in r²SCAN on this structure, and so is taken not to change HSE06's."]}, "run_times": {"this_property": ["HSE06 single point with band energies (56 atoms, 4 k-points, bands at 7 k-points): 58 s on 32 vCPUs (AMD EPYC).", "r²SCAN single point, 2 runs (56 atoms): 12 s (8 k-points) and 14 s (36 k-points) on 16 vCPUs (AMD EPYC).", "r²SCAN single point with band energies, 3 runs (56 atoms, 8 k-points): from 14 s (bands at 7 k-points) to 45 s (bands at 33 k-points) on 16 vCPUs (AMD EPYC), summing to 83 s.", "r²SCAN+SOC single point with band energies (56 atoms, 8 k-points, with a search for the band edges over many further k-points): 76 s on 16 vCPUs (AMD EPYC).", "Together these used 80 vCPU-minutes.", "Of these, the runs added for a study of the band edges with spin–orbit coupling (methods run: r²SCAN, r²SCAN+SOC) used 49 vCPU-minutes.", "A calculation may also rest on runs that weren't added for it."]}}